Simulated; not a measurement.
{"formula": "CaV3O8", "space_group": "C2/m", "property": "quasiparticle band gap", "method": {"name": "G₀W₀ from r²SCAN, without phonons or spin–orbit coupling, but for the values that name the coupling", "program": "VASP 6.6.1", "known_error": "In our tests on 16 magnetic insulators of 3d metals, G₀W₀ from r²SCAN missed the measured gap, mostly an optical one, by 0.35 eV on average and by 1.1 at worst, and was usually too narrow."}, "notes": ["The d orbitals of V are filled as in the ground state, but neither r²SCAN nor G₀W₀ has a U.", "The least direct gap is taken within one spin.", "VASP gives the quasiparticle levels, in the ground state's magnetic order, and our own scripts extrapolate them in k-points and basis and interpolate them between k-points.", "Coordinates of k are in the reciprocal axes of the conventional cell.", "The remaining notes are on the crystal's structure and ground state.", "r²SCAN+U can choose the wrong magnetic order, or give one to a crystal that really has none.", "A U can give moments to a compound with one d electron that really has none, as it does the metal SrVO₃, and VO₂, whose ions really pair."], "caution": "Some of these results are doubtful; see the notes after them.", "structure": {"cell": {"a": 8.387, "b": 5.614, "c": 6.78, "beta": 90.91}, "sites": [["Ca", "2a", 0, 0, 0], ["V", "2c", 0, 0, 0.5], ["V", "4i", 0.3629, 0, 0.726], ["O", "4i", 0.2172, 0, 0.5434], ["O", "4i", 0.2794, 0, 0.9427], ["O", "8j", 0.0237, 0.2402, 0.2903]], "relaxed_in": "r²SCAN+U (U = 1 eV on V)", "starting_structure": "a calculated one from the Open Quantum Materials Database"}, "values": {"band_gap_eV": 1.53, "gap_type": "indirect", "valence_top_at": "zone-boundary point k = (1, 0, −0.5)", "conduction_bottom_at": "Γ", "least_direct_gap_eV": 1.63, "least_direct_gap_at": "zone-boundary point k = (0, 0, 0.5)", "numerical_error_eV": 0.07, "band_gap_with_spin_orbit_eV": 1.53, "band_gap_in_r²SCAN_eV": 0.42, "distance_between_the_two_spins'_valence_tops_eV": 1.87, "distance_between_the_two_spins'_conduction_bottoms_eV": 0.46, "quasiparticle_weight_at_valence_top": 0.68, "quasiparticle_weight_at_conduction_bottom": 0.7}, "ground_state": {"method": "r²SCAN+U", "program": "our DFT code", "energy_above_hull_meV_per_atom": 18, "band_gap_eV": 0.95, "magnetic_order": "ferromagnetic", "kind_of_order_is_decided_in_this_method": false}, "notes_on_the_results": {"notes": ["Both edges belong to the majority spin.", "The valence top of the majority spin lies 1.87 eV above the other spin's, and the conduction bottom of the majority spin lies 0.46 eV below the other spin's. The two bottoms lie 0.51 eV apart in r²SCAN+U and 0.48 eV apart in r²SCAN.", "By their charge within the atoms' spheres, the states at the top are 70% V d and 17% O p, and those at the bottom 80% V d. Those at the other spin's bottom are 80% V d. In these runs r²SCAN's own gap is 0.42 eV. The electrons' permittivity ε∞, in the RPA on r²SCAN's orbitals, is 4.5 on the finest mesh. The quasiparticles' weights Z are 0.68 at the top and 0.70 at the bottom.", "Convergence: meshes of 4 and 16 k-points, with the screening and the empty bands cut off at 100 eV, put the two edge states 1.69 eV apart. Extrapolating the mesh changes that by 0.00 eV, and extrapolating the basis by −0.16 eV. These steps are numerical, and only their sum is G₀W₀'s gap. The basis's effect was found on a coarse mesh, with cutoffs of up to 350 eV, and carried to these states by a fit on their orbitals. The gap's numerical error is about ±0.07 eV, mostly from the basis. The error of the conduction bottoms' distance is about ±0.07 eV.", "With spin–orbit coupling and the spins along c, the gap is 1.53 eV and the two spins' conduction bottoms lie 0.47 eV apart. The shifts are those of like states in PBEsol+U, at the edges' k-points and others near them in energy. They are found in a fixed potential, so any reordering of the d orbitals is left out. Self-consistent r²SCAN+U was tried first, but didn't finish, or didn't reach this state or find its like levels.", "The remaining notes are on the crystal's structure and ground state.", "Learned potentials relaxed some other structures of this formula and put them higher, and DFT didn't calculate them, so one may still be lower.", "The magnetic order is undecided, since the lowest states are too close to rank with confidence.", "The gap depends on the order: in r²SCAN+U and on the same k-points, another state, with opposed spins and no net moment, has a gap that is 0.19 eV wider."]}, "run_times": {"this_property": ["Our DFT code, r²SCAN+U single point with band energies (12 atoms, 240 k-points, bands at 3 k-points, spin-polarised): 11 s on 16 vCPUs (AMD EPYC)."]}}